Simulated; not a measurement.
{"formula": "CuTeSCl", "space_group": "P2_1/c", "property": "electric field gradients and quadrupole couplings", "method": {"name": "r²SCAN+rVV10", "program": "dft", "known_error": "In our tests on 74 crystals, 83 quadrupole couplings of various elements lay typically 10% from the measured ones, and within 25% four times in five, though small ones can be far off."}, "notes": ["The gradients are for atoms at rest. Vzz is the tensor's principal value of largest size. A coupling is the size of eQVzz/h, for the isotope's tabulated quadrupole moment Q (Stone, IAEA, INDC(NDS)-0833, 2021).", "Spin–orbit coupling is left out, which can move the gradients at and beside Te. In our tests it moved some heavy elements' by next to nothing, and Bi's in Bi₂Se₃ by over half.", "The remaining notes are on the crystal's structure and ground state.", "r²SCAN binds monovalent Cu in halides too weakly against divalent Cu and the metal, by 0.3 to 0.5 eV for each Cu atom in our tests against measurement. So it makes the real CuCl, CuBr and CuI unstable, and halides with less Cu too stable.", "r²SCAN+rVV10 puts Cu's and Ag's filled d levels too high, so such a compound's gap is typically 0.6 to 1.1 eV too narrow, and can close."], "caution": "Some of these results are doubtful; see the notes after them.", "structure": {"cell": {"a": 7.781, "b": 4.781, "c": 11.56, "beta": 117.13}, "sites": [["Cu", "4e", 0.1848, 0.1472, 0.2503], ["Te", "4e", 0.2828, -0.0131, 0.637], ["S", "4e", 0.4169, 0.6775, 0.8372], ["Cl", "4e", 0.0841, 0.1274, 0.884]], "relaxed_in": "r²SCAN+rVV10", "starting_structure": "a calculated one from the Alexandria database"}, "values": {"sites": {"Cu": {"Vzz_1e21_V_per_m2": -2.12, "asymmetry": 0.62, "Vzz_axis": "at 49° to its shortest bond (to S)", "isotope": "63Cu", "quadrupole_coupling_size_MHz": 11.3, "highest_NQR_line_MHz": 6.0}, "Te": {"Vzz_1e21_V_per_m2": -92.7, "asymmetry": 0.39}, "S": {"Vzz_1e21_V_per_m2": -15.9, "asymmetry": 0.8, "isotope": "33S", "quadrupole_coupling_size_MHz": 26.7, "highest_NQR_line_MHz": 14.7}, "Cl": {"Vzz_1e21_V_per_m2": -6.7, "asymmetry": 0.76, "isotope": "35Cl", "quadrupole_coupling_size_MHz": 13.2, "highest_NQR_line_MHz": 7.24}}}, "ground_state": {"method": "r²SCAN+rVV10", "program": "dft", "energy_above_hull_meV_per_atom": 7, "magnetic_order": "none"}, "notes_on_the_results": {"notes": ["By Löwdin's projections, Cu's d orbitals hold 9.78 electrons, and dxy + dx²−y² − (dxz + dyz)/2 − dz² is 0.00, with z along the axis of Vzz. These counts move charge from anions to cations, so they compare only between sites with like neighbours, and to about 0.03 electron. A positive imbalance makes Vzz more positive, but uneven p orbitals, which aren't counted, often outweigh it.", "Where the asymmetry is near 1, Vzz's sign and axis say little."]}, "run_times": {"this_property": ["r²SCAN+rVV10 single point with electric field gradients (16 atoms, 96 k-points): 24 s on 16 vCPUs (Intel Xeon).", "r²SCAN+rVV10 single point (16 atoms, 96 k-points): 23 s on 16 vCPUs (Intel Xeon).", "Together these used 13 vCPU-minutes."]}}